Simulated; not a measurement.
{"material": "amorphous Sn₀.₇Hf₀.₃O₂ on GaN", "family": "amorphous insulators on GaN and silicon carbide", "design": {"channel": "GaN", "host": "Sn", "guest": "Hf", "share": 0.3, "nitrogen": 0}, "what": "one periodic stack of partly crystallised Sn₀.₇Hf₀.₃O₂ and GaN(0001), with two interfaces", "formula": "Ga120Hf11Sn26H18N120O83", "method": "Quenched from the melt with the learned potential PET-MAD, and partly relaxed in r²SCAN with the channel's inner planes held. The barriers use this stack's line-up, HSE06 edges for the channel, and dielectric-dependent PBE0 edges for the vibrating glass. The channel is two mirrored halves, whose backs are capped with hydrogen and face each other across a gap.", "check_against_measurements": {"summary": "Barriers for holes were compared with 18 photoemission values from three groups, mostly of simple oxides on GaN. A change of insulator within one group's values was 0.63 eV off, against 1.03 eV for predicting no change, but among the metal oxides alone it was hardly better than predicting no change. Barriers for electrons failed the same check (1.6 eV off, no better than no change), and oxynitrides, the interface's own dipole and the other properties are unchecked.", "properties": {"barrier for holes": {"bar": "missed, with an error in a change of 0.63 eV, where 0.5 was allowed and predicting no change gives 1.03", "least_change_taken_as_resolved": "0.65 eV"}}, "failed": {"barrier for electrons": "an error in a change of 1.63 eV, against a bar of 0.50 and 1.60 for predicting no change"}}, "known_limit": "Against 12 measured cases on GaN and SiC, ten of this method's conduction edges were within about 0.8 eV, as often high as low. MgO's was about 3 eV too low, and that of an oxide of Al and Ti 1.5 eV too high. So a change in the barrier for electrons between insulators was no better than predicting none.", "caveats": ["By our own rule, a cell is partly crystallised if its cations' strongest Bragg peak is over half a perfect crystal's. Glassy ones have 0.15 to 0.4 of it, and some lie between.", "The hybrid's gaps of these glasses can miss those of real films by about 2 eV either way. Silica's is 9.9 eV against a measured 8.9 (Afanas'ev and Stesmans, 2000), and MgO's barriers on GaN are 2.3 eV for holes and 0.1 for electrons, against a measured 1.2 and 2.8 (Supardan and colleagues, 2019)."], "quench_ps": 13.8, "partly_crystallised": true, "strongest_bragg_peak_of_the_cations": 0.541, "barriers_ev": {"electrons": -0.734, "holes": 1.501}, "r2scan_gap_at_one_k_point_ev": 1.627, "largest_force_left_ev_angstrom": 0.043, "structure_from_learned_potential": {"lattice_angstrom": [[9.567, 5.524, 0.0], [-9.567, 5.524, 0.0], [0.0, 0.0, 46.83]], "sites_fractional": [["Ga", 0.0009, 0.5008, 0.6005], ["Ga", 0.1658, 0.8355, 0.6006], ["Ga", 0.9983, 0.9992, 0.5985], ["Ga", 0.1673, 0.3366, 0.6009], ["Ga", 0.3305, 0.6674, 0.6012], ["Ga", 0.3323, 0.1692, 0.5996], ["Ga", 0.4961, 0.5007, 0.5984], ["Ga", 0.6657, 0.8324, 0.5977], ["Ga", 0.4954, 0.9991, 0.5991], ["Ga", 0.6662, 0.3338, 0.5992], ["Ga", 0.8304, 0.6651, 0.5995], ["Ga", 0.8347, 0.1708, 0.5982], ["N", 0.1654, 0.6687, 0.5862], ["N", 0.332, 0.0013, 0.5853], ["N", 0.1639, 0.1687, 0.5857], ["N", 0.3317, 0.5038, 0.5853], ["N", 0.4976, 0.8324, 0.5859], ["N", 0.5005, 0.3342, 0.5854], ["N", 0.6663, 0.6671, 0.5848], ["N", 0.8325, 0.0022, 0.5852], ["N", 0.6635, 0.1661, 0.5857], ["N", 0.8334, 0.5005, 0.5859], ["N", 0.9976, 0.8304, 0.5856], ["N", 0.0002, 0.335, 0.5853], ["Ga", 0.1666, 0.667, 0.5446], ["Ga", 0.3329, 0.0001, 0.544], ["Ga", 0.1664, 0.1676, 0.5442], ["Ga", 0.3327, 0.5007, 0.5442], ["Ga", 0.4989, 0.8325, 0.5441], ["Ga", 0.4999, 0.3331, 0.544], ["Ga", 0.6668, 0.6665, 0.5436], ["Ga", 0.8337, 0.0006, 0.5437], ["Ga", 0.666, 0.1665, 0.5439], ["Ga", 0.834, 0.5003, 0.5442], ["Ga", 1.0, 0.8325, 0.5441], ["Ga", 0.0008, 0.3339, 0.5441], ["N", 0.0, 0.5, 0.53], ["N", 0.1667, 0.8333, 0.53], ["N", 0.0, 0.0, 0.53], ["N", 0.1667, 0.3333, 0.53], ["N", 0.3333, 0.6667, 0.53], ["N", 0.3333, 0.1667, 0.53], ["N", 0.5, 0.5, 0.53], ["N", 0.6667, 0.8333, 0.53], ["N", 0.5, 0.0, 0.53], ["N", 0.6667, 0.3333, 0.53], ["N", 0.8333, 0.6667, 0.53], ["N", 0.8333, 0.1667, 0.53], ["Ga", 0.0, 0.5, 0.4882], ["Ga", 0.1667, 0.8333, 0.4882], ["Ga", 0.0, 0.0, 0.4882], ["Ga", 0.1667, 0.3333, 0.4882], ["Ga", 0.3333, 0.6667, 0.4882], ["Ga", 0.3333, 0.1667, 0.4882], ["Ga", 0.5, 0.5, 0.4882], ["Ga", 0.6667, 0.8333, 0.4882], ["Ga", 0.5, 0.0, 0.4882], ["Ga", 0.6667, 0.3333, 0.4882], ["Ga", 0.8333, 0.6667, 0.4882], ["Ga", 0.8333, 0.1667, 0.4882], ["N", 0.1667, 0.6667, 0.4745], ["N", 0.3333, 1.0, 0.4745], ["N", 0.1667, 0.1667, 0.4745], ["N", 0.3333, 0.5, 0.4745], ["N", 0.5, 0.8333, 0.4745], ["N", 0.5, 0.3333, 0.4745], ["N", 0.6667, 0.6667, 0.4745], ["N", 0.8333, 1.0, 0.4745], ["N", 0.6667, 0.1667, 0.4745], ["N", 0.8333, 0.5, 0.4745], ["N", 0.0, 0.8333, 0.4745], ["N", 1.0, 0.3333, 0.4745], ["Ga", 0.1667, 0.6667, 0.4328], ["Ga", 0.3333, 1.0, 0.4328], ["Ga", 0.1667, 0.1667, 0.4328], ["Ga", 0.3333, 0.5, 0.4328], ["Ga", 0.5, 0.8333, 0.4328], ["Ga", 0.5, 0.3333, 0.4328], ["Ga", 0.6667, 0.6667, 0.4328], ["Ga", 0.8333, 1.0, 0.4328], ["Ga", 0.6667, 0.1667, 0.4328], ["Ga", 0.8333, 0.5, 0.4328], ["Ga", 0.0, 0.8333, 0.4328], ["Ga", 1.0, 0.3333, 0.4328], ["N", 0.0, 0.5, 0.4191], ["N", 0.1667, 0.8333, 0.4191], ["N", 0.0, 0.0, 0.4191], ["N", 0.1667, 0.3333, 0.4191], ["N", 0.3333, 0.6667, 0.4191], ["N", 0.3333, 0.1667, 0.4191], ["N", 0.5, 0.5, 0.4191], ["N", 0.6667, 0.8333, 0.4191], ["N", 0.5, 0.0, 0.4191], ["N", 0.6667, 0.3333, 0.4191], ["N", 0.8333, 0.6667, 0.4191], ["N", 0.8333, 0.1667, 0.4191], ["Ga", 0.0, 0.5, 0.3773], ["Ga", 0.1667, 0.8333, 0.3773], ["Ga", 0.0, 0.0, 0.3773], ["Ga", 0.1667, 0.3333, 0.3773], ["Ga", 0.3333, 0.6667, 0.3773], ["Ga", 0.3333, 0.1667, 0.3773], ["Ga", 0.5, 0.5, 0.3773], ["Ga", 0.6667, 0.8333, 0.3773], ["Ga", 0.5, 0.0, 0.3773], ["Ga", 0.6667, 0.3333, 0.3773], ["Ga", 0.8333, 0.6667, 0.3773], ["Ga", 0.8333, 0.1667, 0.3773], ["N", 0.1667, 0.6667, 0.3636], ["N", 0.3333, 1.0, 0.3636], ["N", 0.1667, 0.1667, 0.3636], ["N", 0.3333, 0.5, 0.3636], ["N", 0.5, 0.8333, 0.3636], ["N", 0.5, 0.3333, 0.3636], ["N", 0.6667, 0.6667, 0.3636], ["N", 0.8333, 1.0, 0.3636], ["N", 0.6667, 0.1667, 0.3636], ["N", 0.8333, 0.5, 0.3636], ["N", 0.0, 0.8333, 0.3636], ["N", 1.0, 0.3333, 0.3636], ["H", 0.3333, 1.0, 0.3418], ["H", 0.1667, 0.1667, 0.3418], ["H", 0.3333, 0.5, 0.3418], ["H", 0.5, 0.8333, 0.3418], ["H", 0.6667, 0.6667, 0.3418], ["H", 0.6667, 0.1667, 0.3418], ["H", 0.8333, 0.5, 0.3418], ["H", 0.0, 0.8333, 0.3418], ["H", 1.0, 0.3333, 0.3418], ["Ga", 0.0049, 0.5015, 0.9999], ["Ga", 0.1697, 0.8358, 0.9996], ["Ga", 0.0058, 0.002, 0.0002], ["Ga", 0.1694, 0.3349, 0.9984], ["Ga", 0.3366, 0.6705, 0.9988], ["Ga", 0.3366, 0.1673, 0.0015], ["Ga", 0.504, 0.5012, 0.0011], ["Ga", 0.6711, 0.8365, 0.0019], ["Ga", 0.5044, 0.0013, 0.9997], ["Ga", 0.6686, 0.3338, 0.9983], ["Ga", 0.8383, 0.6679, 0.0018], ["Ga", 0.8374, 0.169, 0.9994], ["N", 0.1698, 0.6682, 0.0139], ["N", 0.3374, 0.001, 0.0137], ["N", 0.1701, 0.17, 0.0138], ["N", 0.3354, 0.502, 0.0125], ["N", 0.5029, 0.8331, 0.0143], ["N", 0.5035, 0.3344, 0.0142], ["N", 0.6693, 0.6687, 0.0146], ["N", 0.8385, 0.0029, 0.0137], ["N", 0.6713, 0.169, 0.0132], ["N", 0.8365, 0.4979, 0.0134], ["N", 0.0051, 0.8373, 0.0144], ["N", 0.0039, 0.3346, 0.0135], ["Ga", 0.1672, 0.6668, 0.0551], ["Ga", 0.3339, 0.9997, 0.0552], ["Ga", 0.167, 0.1675, 0.0553], ["Ga", 0.3331, 0.5004, 0.0547], ["Ga", 0.4998, 0.833, 0.0554], ["Ga", 0.5011, 0.3335, 0.0554], ["Ga", 0.6669, 0.6669, 0.0558], ["Ga", 0.8343, 0.0009, 0.0554], ["Ga", 0.6675, 0.1672, 0.0547], ["Ga", 0.8336, 0.4988, 0.0551], ["Ga", 0.0012, 0.8343, 0.0555], ["Ga", 0.0007, 0.3335, 0.055], ["N", 0.0, 0.5, 0.0691], ["N", 0.1667, 0.8333, 0.0691], ["N", 0.0, 0.0, 0.0691], ["N", 0.1667, 0.3333, 0.0691], ["N", 0.3333, 0.6667, 0.0691], ["N", 0.3333, 0.1667, 0.0691], ["N", 0.5, 0.5, 0.0691], ["N", 0.6667, 0.8333, 0.0691], ["N", 0.5, 0.0, 0.0691], ["N", 0.6667, 0.3333, 0.0691], ["N", 0.8333, 0.6667, 0.0691], ["N", 0.8333, 0.1667, 0.0691], ["Ga", 0.0, 0.5, 0.1109], ["Ga", 0.1667, 0.8333, 0.1109], ["Ga", 0.0, 0.0, 0.1109], ["Ga", 0.1667, 0.3333, 0.1109], ["Ga", 0.3333, 0.6667, 0.1109], ["Ga", 0.3333, 0.1667, 0.1109], ["Ga", 0.5, 0.5, 0.1109], ["Ga", 0.6667, 0.8333, 0.1109], ["Ga", 0.5, 0.0, 0.1109], ["Ga", 0.6667, 0.3333, 0.1109], ["Ga", 0.8333, 0.6667, 0.1109], ["Ga", 0.8333, 0.1667, 0.1109], ["N", 0.1667, 0.6667, 0.1246], ["N", 0.3333, 1.0, 0.1246], ["N", 0.1667, 0.1667, 0.1246], ["N", 0.3333, 0.5, 0.1246], ["N", 0.5, 0.8333, 0.1246], ["N", 0.5, 0.3333, 0.1246], ["N", 0.6667, 0.6667, 0.1246], ["N", 0.8333, 1.0, 0.1246], ["N", 0.6667, 0.1667, 0.1246], ["N", 0.8333, 0.5, 0.1246], ["N", 0.0, 0.8333, 0.1246], ["N", 1.0, 0.3333, 0.1246], ["Ga", 0.1667, 0.6667, 0.1664], ["Ga", 0.3333, 1.0, 0.1664], ["Ga", 0.1667, 0.1667, 0.1664], ["Ga", 0.3333, 0.5, 0.1664], ["Ga", 0.5, 0.8333, 0.1664], ["Ga", 0.5, 0.3333, 0.1664], ["Ga", 0.6667, 0.6667, 0.1664], ["Ga", 0.8333, 1.0, 0.1664], ["Ga", 0.6667, 0.1667, 0.1664], ["Ga", 0.8333, 0.5, 0.1664], ["Ga", 0.0, 0.8333, 0.1664], ["Ga", 1.0, 0.3333, 0.1664], ["N", 0.0, 0.5, 0.18], ["N", 0.1667, 0.8333, 0.18], ["N", 0.0, 0.0, 0.18], ["N", 0.1667, 0.3333, 0.18], ["N", 0.3333, 0.6667, 0.18], ["N", 0.3333, 0.1667, 0.18], ["N", 0.5, 0.5, 0.18], ["N", 0.6667, 0.8333, 0.18], ["N", 0.5, 0.0, 0.18], ["N", 0.6667, 0.3333, 0.18], ["N", 0.8333, 0.6667, 0.18], ["N", 0.8333, 0.1667, 0.18], ["Ga", 0.0, 0.5, 0.2218], ["Ga", 0.1667, 0.8333, 0.2218], ["Ga", 0.0, 0.0, 0.2218], ["Ga", 0.1667, 0.3333, 0.2218], ["Ga", 0.3333, 0.6667, 0.2218], ["Ga", 0.3333, 0.1667, 0.2218], ["Ga", 0.5, 0.5, 0.2218], ["Ga", 0.6667, 0.8333, 0.2218], ["Ga", 0.5, 0.0, 0.2218], ["Ga", 0.6667, 0.3333, 0.2218], ["Ga", 0.8333, 0.6667, 0.2218], ["Ga", 0.8333, 0.1667, 0.2218], ["N", 0.1667, 0.6667, 0.2355], ["N", 0.3333, 1.0, 0.2355], ["N", 0.1667, 0.1667, 0.2355], ["N", 0.3333, 0.5, 0.2355], ["N", 0.5, 0.8333, 0.2355], ["N", 0.5, 0.3333, 0.2355], ["N", 0.6667, 0.6667, 0.2355], ["N", 0.8333, 1.0, 0.2355], ["N", 0.6667, 0.1667, 0.2355], ["N", 0.8333, 0.5, 0.2355], ["N", 0.0, 0.8333, 0.2355], ["N", 1.0, 0.3333, 0.2355], ["H", 0.3333, 1.0, 0.2573], ["H", 0.1667, 0.1667, 0.2573], ["H", 0.3333, 0.5, 0.2573], ["H", 0.5, 0.8333, 0.2573], ["H", 0.6667, 0.6667, 0.2573], ["H", 0.6667, 0.1667, 0.2573], ["H", 0.8333, 0.5, 0.2573], ["H", 0.0, 0.8333, 0.2573], ["H", 1.0, 0.3333, 0.2573], ["O", 0.7998, 0.6533, 0.6398], ["Sn", 0.3186, 0.8411, 0.6651], ["O", 0.3271, 0.7816, 0.8436], ["O", 0.5104, 0.0951, 0.9018], ["O", 0.4067, 0.3484, 0.8071], ["O", 0.6519, 0.5039, 0.911], ["O", 0.9858, 0.9109, 0.8553], ["O", 0.022, 0.4519, 0.7465], ["O", 0.8227, 0.4849, 0.6926], ["O", 0.3109, 0.6788, 0.6409], ["O", 0.5538, 0.6884, 0.9172], ["O", 0.9763, 0.6445, 0.9156], ["O", 0.858, 0.1109, 0.7361], ["Sn", 0.1832, 0.1719, 0.9353], ["O", 0.511, 0.8717, 0.6888], ["Sn", 0.8565, 0.008, 0.9361], ["O", 0.8444, 0.5835, 0.7426], ["O", 0.1133, 0.16, 0.6837], ["Sn", 0.5324, 0.7081, 0.7099], ["O", 0.4719, 0.047, 0.7335], ["O", 0.5288, 0.504, 0.9618], ["Sn", 0.8205, 0.7183, 0.8307], ["O", 0.1665, 0.3286, 0.9584], ["O", 0.5212, 0.9839, 0.9621], ["Sn", 0.6704, 0.0014, 0.6587], ["Sn", 0.3195, 0.4318, 0.834], ["Sn", 0.9418, 0.7563, 0.766], ["O", 0.4599, 0.4119, 0.8611], ["O", 0.818, 0.176, 0.6379], ["O", 0.1449, 0.5178, 0.9078], ["O", 0.1485, 0.0218, 0.9022], ["Sn", 0.551, 0.5884, 0.8823], ["Hf", 0.3745, 0.9486, 0.8745], ["O", 0.6196, 0.9024, 0.802], ["Hf", 0.9858, 0.0428, 0.7135], ["O", 0.6547, 0.3233, 0.9593], ["O", 0.3849, 0.6027, 0.8652], ["Sn", 0.9035, 0.2767, 0.7669], ["O", 0.5715, 0.3784, 0.7602], ["Hf", 0.172, 0.0406, 0.6632], ["O", 0.7917, 0.9604, 0.6865], ["Sn", 0.514, 0.7908, 0.8345], ["O", 0.4446, 0.6042, 0.8086], ["Hf", 0.1685, 0.6842, 0.9365], ["O", 0.6756, 0.5108, 0.8191], ["O", 0.701, 0.1633, 0.6859], ["Sn", 0.9529, 0.3328, 0.8369], ["Sn", 0.6598, 0.4918, 0.7234], ["O", 0.3355, 0.1788, 0.962], ["Sn", 0.8436, 0.3483, 0.6639], ["O", 0.9724, 0.4954, 0.8624], ["Sn", 0.1884, 0.6153, 0.8678], ["O", 0.5742, 0.1963, 0.8097], ["O", 0.0372, 0.5023, 0.9604], ["Sn", 0.6505, 0.0564, 0.7224], ["O", 0.6602, 0.7387, 0.852], ["O", 0.2864, 0.9773, 0.6893], ["O", 0.1593, 0.4746, 0.8345], ["O", 0.7056, 0.2087, 0.7538], ["Hf", 0.254, 0.9694, 0.7338], ["O", 0.3416, 0.6925, 0.9594], ["O", 0.3519, 0.1065, 0.8531], ["O", 0.9911, 0.9682, 0.6373], ["Sn", 0.6237, 0.4809, 0.659], ["Sn", 0.9937, 0.8128, 0.8928], ["O", 0.897, 0.8933, 0.7495], ["Hf", 0.7643, 0.9363, 0.7739], ["O", 0.1591, 0.7974, 0.8768], ["O", 0.8385, 0.3176, 0.9113], ["O", 0.6816, 0.8459, 0.6374], ["O", 0.1806, 0.6775, 0.6906], ["O", 0.0193, 0.0209, 0.9602], ["Sn", 0.1666, 0.0903, 0.8606], ["O", 0.1032, 0.7696, 0.7422], ["O", 0.3559, 0.56, 0.6951], ["Sn", 0.5177, 0.1763, 0.7698], ["O", 0.5587, 0.9625, 0.8613], ["Sn", 0.6978, 0.6707, 0.9416], ["O", 0.3172, 0.1671, 0.6377], ["O", 0.4954, 0.9811, 0.6391], ["O", 0.4911, 0.504, 0.6368], ["O", 0.5359, 0.3703, 0.6938], ["Sn", 0.6966, 0.1387, 0.8861], ["Hf", 0.0096, 0.5664, 0.7163], ["O", 0.6818, 0.3182, 0.8667], ["O", 0.855, 0.1718, 0.861], ["O", 0.6875, 0.8421, 0.9611], ["Hf", 0.5443, 0.309, 0.8365], ["O", 0.1776, 0.3717, 0.6385], ["Hf", 0.8283, 0.479, 0.8919], ["O", 0.8675, 0.1726, 0.9602], ["O", 0.1552, 0.2478, 0.8468], ["O", 0.6737, 0.6608, 0.6897], ["O", 0.0171, 0.1761, 0.9144], ["O", 0.345, 0.8051, 0.9092], ["Sn", 0.5069, 0.3318, 0.9389], ["O", 0.5701, 0.5985, 0.7435], ["O", 0.1573, 0.0719, 0.7328], ["O", 0.8933, 0.3739, 0.8017], ["Sn", 0.5574, 0.5303, 0.7862], ["O", 0.8487, 0.8354, 0.9161], ["O", 0.6835, 0.3522, 0.6397], ["Sn", 0.8288, 0.8238, 0.6626], ["O", 0.9009, 0.1239, 0.7907], ["O", 0.0017, 0.4911, 0.6395], ["Hf", 0.1954, 0.5031, 0.6675], ["O", 0.0104, 0.4034, 0.6905], ["O", 0.3543, 0.3018, 0.9129], ["Hf", 0.5081, 0.85, 0.935], ["O", 0.6963, 0.9934, 0.9137], ["O", 0.1673, 0.8227, 0.9612], ["O", 0.1815, 0.8626, 0.6395], ["O", 0.8319, 0.647, 0.8699], ["O", 0.985, 0.8809, 0.6905], ["O", 0.9828, 0.7513, 0.8063], ["O", 0.3177, 0.0477, 0.773], ["Sn", 0.0108, 0.3425, 0.934], ["O", 0.8439, 0.6719, 0.9637], ["O", 0.6156, 0.87, 0.7397], ["O", 0.7434, 0.7419, 0.791]]}, "structure_after_r2scan": {"lattice_angstrom": [[9.567, 5.524, 0.0], [-9.567, 5.524, 0.0], [0.0, 0.0, 46.83]], "sites_fractional": [["Ga", 0.9997, 0.4993, 0.6003], ["Ga", 0.1648, 0.8343, 0.6002], ["Ga", 0.9976, 0.9982, 0.5983], ["Ga", 0.166, 0.335, 0.6005], ["Ga", 0.3293, 0.6659, 0.6008], ["Ga", 0.3313, 0.1678, 0.5994], ["Ga", 0.4952, 0.4998, 0.5983], ["Ga", 0.6646, 0.8311, 0.5972], ["Ga", 0.4944, 0.9977, 0.599], ["Ga", 0.6651, 0.3325, 0.5989], ["Ga", 0.8294, 0.6637, 0.5992], ["Ga", 0.8336, 0.1691, 0.5979], ["N", 0.1644, 0.6674, 0.5863], ["N", 0.3313, 0.0001, 0.5854], ["N", 0.1633, 0.1673, 0.5857], ["N", 0.3307, 0.5026, 0.5854], ["N", 0.4966, 0.8312, 0.5859], ["N", 0.4995, 0.3332, 0.5855], ["N", 0.6656, 0.6659, 0.5848], ["N", 0.8319, 0.001, 0.5852], ["N", 0.6625, 0.1649, 0.5858], ["N", 0.8324, 0.4993, 0.586], ["N", 0.9967, 0.8294, 0.5856], ["N", 0.999, 0.3337, 0.5852], ["Ga", 0.1664, 0.6668, 0.5445], ["Ga", 0.3329, 0.0, 0.544], ["Ga", 0.1664, 0.1675, 0.5441], ["Ga", 0.3326, 0.5006, 0.544], ["Ga", 0.4987, 0.8324, 0.5439], ["Ga", 0.4999, 0.3331, 0.5439], ["Ga", 0.6668, 0.6663, 0.5434], ["Ga", 0.8337, 0.0006, 0.5435], ["Ga", 0.6658, 0.1664, 0.5438], ["Ga", 0.8338, 0.5002, 0.5441], ["Ga", 0.9998, 0.8324, 0.5439], ["Ga", 0.0007, 0.3339, 0.5439], ["N", 0.0, 0.5, 0.53], ["N", 0.1667, 0.8333, 0.53], ["N", 0.0, 0.0, 0.53], ["N", 0.1667, 0.3333, 0.53], ["N", 0.3333, 0.6667, 0.53], ["N", 0.3333, 0.1667, 0.53], ["N", 0.5, 0.5, 0.53], ["N", 0.6667, 0.8333, 0.53], ["N", 0.5, 0.0, 0.53], ["N", 0.6667, 0.3333, 0.53], ["N", 0.8333, 0.6667, 0.53], ["N", 0.8333, 0.1667, 0.53], ["Ga", 0.0, 0.5, 0.4882], ["Ga", 0.1667, 0.8333, 0.4882], ["Ga", 0.0, 0.0, 0.4882], ["Ga", 0.1667, 0.3333, 0.4882], ["Ga", 0.3333, 0.6667, 0.4882], ["Ga", 0.3333, 0.1667, 0.4882], ["Ga", 0.5, 0.5, 0.4882], ["Ga", 0.6667, 0.8333, 0.4882], ["Ga", 0.5, 0.0, 0.4882], ["Ga", 0.6667, 0.3333, 0.4882], ["Ga", 0.8333, 0.6667, 0.4882], ["Ga", 0.8333, 0.1667, 0.4882], ["N", 0.1667, 0.6667, 0.4745], ["N", 0.3333, 1.0, 0.4745], ["N", 0.1667, 0.1667, 0.4745], ["N", 0.3333, 0.5, 0.4745], ["N", 0.5, 0.8333, 0.4745], ["N", 0.5, 0.3333, 0.4745], ["N", 0.6667, 0.6667, 0.4745], ["N", 0.8333, 1.0, 0.4745], ["N", 0.6667, 0.1667, 0.4745], ["N", 0.8333, 0.5, 0.4745], ["N", 0.0, 0.8333, 0.4745], ["N", 1.0, 0.3333, 0.4745], ["Ga", 0.1667, 0.6667, 0.4328], ["Ga", 0.3333, 1.0, 0.4328], ["Ga", 0.1667, 0.1667, 0.4328], ["Ga", 0.3333, 0.5, 0.4328], ["Ga", 0.5, 0.8333, 0.4328], ["Ga", 0.5, 0.3333, 0.4328], ["Ga", 0.6667, 0.6667, 0.4328], ["Ga", 0.8333, 1.0, 0.4328], ["Ga", 0.6667, 0.1667, 0.4328], ["Ga", 0.8333, 0.5, 0.4328], ["Ga", 0.0, 0.8333, 0.4328], ["Ga", 1.0, 0.3333, 0.4328], ["N", 0.0, 0.5, 0.4191], ["N", 0.1667, 0.8333, 0.4191], ["N", 0.0, 0.0, 0.4191], ["N", 0.1667, 0.3333, 0.4191], ["N", 0.3333, 0.6667, 0.4191], ["N", 0.3333, 0.1667, 0.4191], ["N", 0.5, 0.5, 0.4191], ["N", 0.6667, 0.8333, 0.4191], ["N", 0.5, 0.0, 0.4191], ["N", 0.6667, 0.3333, 0.4191], ["N", 0.8333, 0.6667, 0.4191], ["N", 0.8333, 0.1667, 0.4191], ["Ga", 0.0, 0.5, 0.3773], ["Ga", 0.1667, 0.8333, 0.3773], ["Ga", 0.0, 0.0, 0.3773], ["Ga", 0.1667, 0.3333, 0.3773], ["Ga", 0.3333, 0.6667, 0.3773], ["Ga", 0.3333, 0.1667, 0.3773], ["Ga", 0.5, 0.5, 0.3773], ["Ga", 0.6667, 0.8333, 0.3773], ["Ga", 0.5, 0.0, 0.3773], ["Ga", 0.6667, 0.3333, 0.3773], ["Ga", 0.8333, 0.6667, 0.3773], ["Ga", 0.8333, 0.1667, 0.3773], ["N", 0.1667, 0.6667, 0.3636], ["N", 0.3333, 1.0, 0.3636], ["N", 0.1667, 0.1667, 0.3636], ["N", 0.3333, 0.5, 0.3636], ["N", 0.5, 0.8333, 0.3636], ["N", 0.5, 0.3333, 0.3636], ["N", 0.6667, 0.6667, 0.3636], ["N", 0.8333, 1.0, 0.3636], ["N", 0.6667, 0.1667, 0.3636], ["N", 0.8333, 0.5, 0.3636], ["N", 0.0, 0.8333, 0.3636], ["N", 1.0, 0.3333, 0.3636], ["H", 0.3333, 1.0, 0.3418], ["H", 0.1667, 0.1667, 0.3418], ["H", 0.3333, 0.5, 0.3418], ["H", 0.5, 0.8333, 0.3418], ["H", 0.6667, 0.6667, 0.3418], ["H", 0.6667, 0.1667, 0.3418], ["H", 0.8333, 0.5, 0.3418], ["H", 0.0, 0.8333, 0.3418], ["H", 1.0, 0.3333, 0.3418], ["Ga", 0.003, 0.4989, 0.0004], ["Ga", 0.1677, 0.8337, 0.9992], ["Ga", 0.0044, 0.0006, 0.0006], ["Ga", 0.1681, 0.3335, 0.9985], ["Ga", 0.3368, 0.6712, 0.9982], ["Ga", 0.3346, 0.1657, 0.0019], ["Ga", 0.502, 0.5008, 0.0017], ["Ga", 0.6693, 0.8357, 0.0017], ["Ga", 0.5031, 0.0005, 0.9997], ["Ga", 0.6673, 0.3329, 0.9983], ["Ga", 0.8362, 0.6666, 0.0013], ["Ga", 0.8363, 0.1673, 0.9995], ["N", 0.169, 0.6668, 0.0134], ["N", 0.3355, 0.9992, 0.0135], ["N", 0.1685, 0.1687, 0.0138], ["N", 0.3335, 0.5017, 0.0123], ["N", 0.5021, 0.8329, 0.014], ["N", 0.5022, 0.3336, 0.0141], ["N", 0.6681, 0.6683, 0.0145], ["N", 0.8372, 0.0015, 0.0136], ["N", 0.6705, 0.1684, 0.013], ["N", 0.8352, 0.4972, 0.0132], ["N", 0.0032, 0.8351, 0.014], ["N", 0.0027, 0.3325, 0.0135], ["Ga", 0.1672, 0.6669, 0.055], ["Ga", 0.3335, 0.9992, 0.0553], ["Ga", 0.1667, 0.1674, 0.0555], ["Ga", 0.3327, 0.5005, 0.0547], ["Ga", 0.4996, 0.8329, 0.0554], ["Ga", 0.5009, 0.3334, 0.0556], ["Ga", 0.6669, 0.6671, 0.0559], ["Ga", 0.8341, 0.0006, 0.0555], ["Ga", 0.6673, 0.1672, 0.0549], ["Ga", 0.8334, 0.4989, 0.0551], ["Ga", 0.0009, 0.8338, 0.0555], ["Ga", 0.0005, 0.3332, 0.0552], ["N", 0.0, 0.5, 0.0691], ["N", 0.1667, 0.8333, 0.0691], ["N", 0.0, 0.0, 0.0691], ["N", 0.1667, 0.3333, 0.0691], ["N", 0.3333, 0.6667, 0.0691], ["N", 0.3333, 0.1667, 0.0691], ["N", 0.5, 0.5, 0.0691], ["N", 0.6667, 0.8333, 0.0691], ["N", 0.5, 0.0, 0.0691], ["N", 0.6667, 0.3333, 0.0691], ["N", 0.8333, 0.6667, 0.0691], ["N", 0.8333, 0.1667, 0.0691], ["Ga", 0.0, 0.5, 0.1109], ["Ga", 0.1667, 0.8333, 0.1109], ["Ga", 0.0, 0.0, 0.1109], ["Ga", 0.1667, 0.3333, 0.1109], ["Ga", 0.3333, 0.6667, 0.1109], ["Ga", 0.3333, 0.1667, 0.1109], ["Ga", 0.5, 0.5, 0.1109], ["Ga", 0.6667, 0.8333, 0.1109], ["Ga", 0.5, 0.0, 0.1109], ["Ga", 0.6667, 0.3333, 0.1109], ["Ga", 0.8333, 0.6667, 0.1109], ["Ga", 0.8333, 0.1667, 0.1109], ["N", 0.1667, 0.6667, 0.1246], ["N", 0.3333, 1.0, 0.1246], ["N", 0.1667, 0.1667, 0.1246], ["N", 0.3333, 0.5, 0.1246], ["N", 0.5, 0.8333, 0.1246], ["N", 0.5, 0.3333, 0.1246], ["N", 0.6667, 0.6667, 0.1246], ["N", 0.8333, 1.0, 0.1246], ["N", 0.6667, 0.1667, 0.1246], ["N", 0.8333, 0.5, 0.1246], ["N", 0.0, 0.8333, 0.1246], ["N", 1.0, 0.3333, 0.1246], ["Ga", 0.1667, 0.6667, 0.1664], ["Ga", 0.3333, 1.0, 0.1664], ["Ga", 0.1667, 0.1667, 0.1664], ["Ga", 0.3333, 0.5, 0.1664], ["Ga", 0.5, 0.8333, 0.1664], ["Ga", 0.5, 0.3333, 0.1664], ["Ga", 0.6667, 0.6667, 0.1664], ["Ga", 0.8333, 1.0, 0.1664], ["Ga", 0.6667, 0.1667, 0.1664], ["Ga", 0.8333, 0.5, 0.1664], ["Ga", 0.0, 0.8333, 0.1664], ["Ga", 1.0, 0.3333, 0.1664], ["N", 0.0, 0.5, 0.18], ["N", 0.1667, 0.8333, 0.18], ["N", 0.0, 0.0, 0.18], ["N", 0.1667, 0.3333, 0.18], ["N", 0.3333, 0.6667, 0.18], ["N", 0.3333, 0.1667, 0.18], ["N", 0.5, 0.5, 0.18], ["N", 0.6667, 0.8333, 0.18], ["N", 0.5, 0.0, 0.18], ["N", 0.6667, 0.3333, 0.18], ["N", 0.8333, 0.6667, 0.18], ["N", 0.8333, 0.1667, 0.18], ["Ga", 0.0, 0.5, 0.2218], ["Ga", 0.1667, 0.8333, 0.2218], ["Ga", 0.0, 0.0, 0.2218], ["Ga", 0.1667, 0.3333, 0.2218], ["Ga", 0.3333, 0.6667, 0.2218], ["Ga", 0.3333, 0.1667, 0.2218], ["Ga", 0.5, 0.5, 0.2218], ["Ga", 0.6667, 0.8333, 0.2218], ["Ga", 0.5, 0.0, 0.2218], ["Ga", 0.6667, 0.3333, 0.2218], ["Ga", 0.8333, 0.6667, 0.2218], ["Ga", 0.8333, 0.1667, 0.2218], ["N", 0.1667, 0.6667, 0.2355], ["N", 0.3333, 1.0, 0.2355], ["N", 0.1667, 0.1667, 0.2355], ["N", 0.3333, 0.5, 0.2355], ["N", 0.5, 0.8333, 0.2355], ["N", 0.5, 0.3333, 0.2355], ["N", 0.6667, 0.6667, 0.2355], ["N", 0.8333, 1.0, 0.2355], ["N", 0.6667, 0.1667, 0.2355], ["N", 0.8333, 0.5, 0.2355], ["N", 0.0, 0.8333, 0.2355], ["N", 1.0, 0.3333, 0.2355], ["H", 0.3333, 1.0, 0.2573], ["H", 0.1667, 0.1667, 0.2573], ["H", 0.3333, 0.5, 0.2573], ["H", 0.5, 0.8333, 0.2573], ["H", 0.6667, 0.6667, 0.2573], ["H", 0.6667, 0.1667, 0.2573], ["H", 0.8333, 0.5, 0.2573], ["H", 0.0, 0.8333, 0.2573], ["H", 1.0, 0.3333, 0.2573], ["O", 0.7976, 0.6504, 0.6399], ["Sn", 0.3144, 0.835, 0.665], ["O", 0.318, 0.7649, 0.8429], ["O", 0.5009, 0.0448, 0.9044], ["O", 0.398, 0.3373, 0.8071], ["O", 0.6439, 0.5009, 0.9113], ["O", 0.9764, 0.901, 0.8553], ["O", 0.0172, 0.4434, 0.7459], ["O", 0.8148, 0.4765, 0.6929], ["O", 0.307, 0.6732, 0.6409], ["O", 0.5457, 0.6888, 0.9166], ["O", 0.9724, 0.6347, 0.9149], ["O", 0.8523, 0.1018, 0.7359], ["Sn", 0.1789, 0.1645, 0.9355], ["O", 0.5078, 0.8651, 0.6888], ["Sn", 0.8538, 0.0006, 0.9364], ["O", 0.8388, 0.5773, 0.7423], ["O", 0.115, 0.1541, 0.6852], ["Sn", 0.5263, 0.6997, 0.71], ["O", 0.4684, 0.0382, 0.7331], ["O", 0.5194, 0.5042, 0.962], ["Sn", 0.8101, 0.7045, 0.8309], ["O", 0.1616, 0.3214, 0.9583], ["O", 0.5156, 0.9856, 0.9618], ["Sn", 0.6666, 0.9965, 0.6585], ["Sn", 0.3118, 0.4205, 0.8345], ["Sn", 0.9379, 0.7481, 0.7663], ["O", 0.456, 0.4054, 0.861], ["O", 0.8135, 0.1713, 0.6377], ["O", 0.1341, 0.5032, 0.9079], ["O", 0.1434, 0.0107, 0.9024], ["Sn", 0.5391, 0.58, 0.883], ["Hf", 0.3617, 0.9282, 0.8728], ["O", 0.607, 0.8904, 0.8006], ["Hf", 0.9825, 0.0336, 0.7137], ["O", 0.6501, 0.323, 0.959], ["O", 0.3707, 0.5854, 0.8658], ["Sn", 0.8988, 0.2684, 0.7661], ["O", 0.5659, 0.3675, 0.76], ["Hf", 0.1706, 0.0361, 0.663], ["O", 0.7906, 0.9578, 0.6862], ["Sn", 0.5064, 0.7784, 0.8334], ["O", 0.4349, 0.5913, 0.8086], ["Hf", 0.1626, 0.6724, 0.9377], ["O", 0.6677, 0.4983, 0.819], ["O", 0.6965, 0.1573, 0.6859], ["Sn", 0.9416, 0.3253, 0.8358], ["Sn", 0.6535, 0.4829, 0.7235], ["O", 0.3319, 0.1765, 0.9623], ["Sn", 0.8381, 0.3419, 0.6635], ["O", 0.9604, 0.4827, 0.8624], ["Sn", 0.1785, 0.6023, 0.8684], ["O", 0.5702, 0.1899, 0.8098], ["O", 0.0304, 0.4921, 0.9606], ["Sn", 0.6461, 0.0476, 0.7219], ["O", 0.6493, 0.726, 0.8518], ["O", 0.2824, 0.9706, 0.6895], ["O", 0.149, 0.4599, 0.835], ["O", 0.7015, 0.201, 0.7534], ["Hf", 0.2499, 0.9583, 0.734], ["O", 0.3414, 0.6961, 0.9586], ["O", 0.3472, 0.0954, 0.8542], ["O", 0.9897, 0.9667, 0.6373], ["Sn", 0.6211, 0.4775, 0.659], ["Sn", 0.9852, 0.801, 0.8927], ["O", 0.8882, 0.8814, 0.7499], ["Hf", 0.7571, 0.9267, 0.7737], ["O", 0.1453, 0.7859, 0.8732], ["O", 0.8311, 0.3044, 0.9108], ["O", 0.6802, 0.8435, 0.6371], ["O", 0.1734, 0.6714, 0.6902], ["O", 0.0164, 0.0139, 0.9603], ["Sn", 0.1586, 0.0764, 0.8611], ["O", 0.098, 0.7593, 0.7427], ["O", 0.3485, 0.5542, 0.6958], ["Sn", 0.5151, 0.1666, 0.7697], ["O", 0.5501, 0.95, 0.8594], ["Sn", 0.6876, 0.6704, 0.9415], ["O", 0.3153, 0.163, 0.6377], ["O", 0.4912, 0.975, 0.6392], ["O", 0.4892, 0.5013, 0.6368], ["O", 0.5286, 0.3667, 0.6935], ["Sn", 0.6907, 0.1256, 0.8851], ["Hf", 0.0036, 0.5592, 0.7161], ["O", 0.6638, 0.2988, 0.8688], ["O", 0.8445, 0.1607, 0.8589], ["O", 0.6835, 0.8428, 0.9607], ["Hf", 0.5342, 0.2964, 0.8371], ["O", 0.1736, 0.3658, 0.6384], ["Hf", 0.8192, 0.4675, 0.8928], ["O", 0.8623, 0.1658, 0.96], ["O", 0.1519, 0.2341, 0.8467], ["O", 0.6691, 0.6581, 0.6897], ["O", 0.0138, 0.1673, 0.9141], ["O", 0.3228, 0.782, 0.9069], ["Sn", 0.5004, 0.3346, 0.9403], ["O", 0.5604, 0.5859, 0.7436], ["O", 0.1489, 0.0557, 0.7345], ["O", 0.8904, 0.371, 0.8003], ["Sn", 0.5495, 0.5183, 0.7862], ["O", 0.8433, 0.8277, 0.9158], ["O", 0.6805, 0.3488, 0.6396], ["Sn", 0.8257, 0.8206, 0.6621], ["O", 0.8917, 0.1156, 0.7905], ["O", 0.9976, 0.4858, 0.6394], ["Hf", 0.1897, 0.4965, 0.6671], ["O", 0.0039, 0.3971, 0.6901], ["O", 0.3493, 0.2953, 0.9129], ["Hf", 0.5024, 0.8654, 0.9319], ["O", 0.6998, 0.9868, 0.9124], ["O", 0.1597, 0.8153, 0.9606], ["O", 0.1786, 0.858, 0.6394], ["O", 0.8235, 0.6339, 0.8697], ["O", 0.9803, 0.8732, 0.6903], ["O", 0.974, 0.7408, 0.8067], ["O", 0.3164, 0.0351, 0.7735], ["Sn", 0.0041, 0.332, 0.934], ["O", 0.8316, 0.6643, 0.9631], ["O", 0.6107, 0.8616, 0.7395], ["O", 0.7335, 0.7312, 0.7915]]}, "definitions": "The barrier for holes is the channel's valence edge less the insulator's, and that for electrons is the insulator's conduction edge less the channel's. By our own rule, the glass's valence edge passes over one filled level for every 20 anions, which in oxides usually puts it 0.2 to 0.7 eV under the highest, and with nitrogen can put it further. Its conduction edge passes over up to as many empty levels that are spread over fewer than ten atoms.", "run_times": ["r²SCAN and HSE06 on the channel's crystal (4 atoms): 11 s on 16 vCPUs (Intel Xeon).", "melt, quench and vibrations of the glass with PET-MAD, 6 runs (108 atoms): 1,080 to 2,006 s each on 4 vCPUs (AMD EPYC, Intel Xeon).", "r²SCAN relaxation of the glass in the DFT code, 6 runs (108 atoms): 212 to 473 s each on 16 vCPUs (Intel Xeon).", "levels of the glass in the DFT code, once with HSE06 and twice with dielectric-dependent PBE0, 6 runs (108 atoms): 682 to 1,866 s each on 16 vCPUs (Intel Xeon).", "melt and quench of the insulator on the channel with PET-MAD, 10 runs (288 atoms): 807 to 1,310 s each on 16 vCPUs (AMD EPYC, Intel Xeon).", "r²SCAN relaxation of the stack in the DFT code, 10 runs (378 atoms): 413 to 1,434 s each on 16 vCPUs (Intel Xeon)."]}